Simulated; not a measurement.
{"formula": "Y2Si2O7", "space_group": "P2_1/m", "property": "point defect", "of": {"defect": "Si vacancy", "site": ["Si", "2e", 0.1532, 0.25, 0.5732]}, "method": {"name": "HSE06 supercell at one k-point, with the atoms held where r²SCAN left them after a search in PBEsol, and corrected for its size", "program": "VASP 6.6.1, with our DFT code for the band gap and the permittivities, and pydefect 0.10.1 for the correction", "known_error": "This sort of defect wasn't checked systematically, but donors' levels deeper than 0.1 eV were 0.3 eV from measured ones on average, and anion vacancies' 0.5 eV."}, "notes": ["At a charge of −2 or above, the vacancy's holes can bond the anions around it in many ways. So further starting structures brought those anions together, or moved one towards the empty site. The most promising new structures, if any, were also relaxed in r²SCAN, and count where it finds them clearly lower. A still lower one isn't ruled out.", "Only the nearest neighbours are listed, so longer bonds may be left out.", "The remaining notes are on the crystal's structure and ground state.", "A real form can lie above another if it is made at high pressure or temperature. DFT can also misrank two forms, as r²SCAN puts rutile above anatase, and hcp Co above bcc.", "The gap in r²SCAN is typically 20 to 30% too narrow, by our tests."], "caution": "Some of these results are doubtful; see the notes after them.", "values": {"host_band_gap_eV": 7.07, "stable_charges": null, "transition_levels": [{"charges": "+3/+2", "above_valence_band_eV": null, "below_conduction_band_eV": null}, {"charges": "+2/+1", "above_valence_band_eV": null, "below_conduction_band_eV": null}, {"charges": "+1/0", "above_valence_band_eV": 2.34, "below_conduction_band_eV": 4.73}, {"charges": "0/-2", "above_valence_band_eV": 3.15, "below_conduction_band_eV": 3.92}, {"charges": "-2/-4", "above_valence_band_eV": 3.92, "below_conduction_band_eV": 3.15}]}, "structure": {"cell": {"a": 5.039, "b": 8.074, "c": 7.342, "beta": 108.82}, "sites": [["Y", "4f", 0.2296, 0.0079, 0.2521], ["Si", "2e", 0.1532, 0.25, 0.5732], ["Si", "2e", 0.7131, 0.25, 0.1326], ["O", "2e", 0.4279, 0.25, 0.1856], ["O", "2e", 0.9288, 0.25, 0.6872], ["O", "2e", 0.9897, 0.25, 0.3354], ["O", "4f", 0.2173, 0.5847, 0.9663], ["O", "4f", 0.3305, 0.0805, 0.5934]], "relaxed_in": "r²SCAN", "starting_structure": "a calculated one from the Materials Project"}, "ground_state": {"method": "r²SCAN", "program": "our DFT code", "energy_above_hull_meV_per_atom": 6, "magnetic_order": "none"}, "notes_on_the_results": {"notes": ["Charges from +4 to −4 were calculated, in a supercell of 66 atoms whose images lie 9.5 Å apart. There, at one mean-value k-point, away from Γ, VASP relaxed 74 defect structures with PBEsol, and then, with r²SCAN, the best at each charge that the defect held. A relaxation stops, often at its first step in the second functional, once it is predicted to gain under 4 meV more in the first or 8 meV in the second, and that gain is counted. One that runs out of steps may have up to 50 meV left. The size correction (after Kumagai and Oba) uses a static permittivity of 8.8 to 10.1 by axis. Of two sites it is on the one that is lowest at a charge of −4, by 0.92 eV in PBEsol. Its other charges were started only there, and on another site its levels may differ.", "VASP then ran HSE06 on eight of the defect's structures and on the perfect cell, with the atoms held. Those are the states that were stable in r²SCAN or might become so, and the hybrid hasn't tested any other charge. The valence-band top is the perfect cell's highest level, moved by r²SCAN's step from its k-point to the true top, and the gap of 7.1 eV is HSE06's by our DFT code.", "The study in r²SCAN has these doubts. The closed shell at a charge of +2 came out unstable beside a stable open one, from whose structure it wasn't started. So a lower form or spin of it may have been missed, and its energy and levels aren't settled. The hybrid ran only on its structures, so a level beside a charge of +2 isn't settled here either.", "As the Fermi level rises through the gap, the defect's charge seems to go from +3 to +2, then +1, then 0, then −2, then −4. (+3/+2) isn't settled, and came out 0.40 eV above the valence-band top and 6.68 eV below the conduction-band bottom. (+2/+1) isn't settled, and came out 0.49 eV above the valence-band top and 6.58 eV below the conduction-band bottom. (+1/0) lies 2.34 eV above the valence-band top and 4.73 eV below the conduction-band bottom. (0/−2) lies 3.15 eV above the valence-band top and 3.92 eV below the conduction-band bottom. It takes more than one electron at once, but there the charge −1 lies 0.03 eV higher, so near that a negative U isn't shown. (−2/−4) lies 3.92 eV above the valence-band top and 3.15 eV below the conduction-band bottom. It takes more than one electron at once (negative U), and there the charge −3 lies 0.27 eV higher.", "Counting from the valence-band top, the study from r²SCAN's energies, in the same gap, has (+3/+1) at 0.52 eV; (+1/0) at 2.35 eV; (0/−2) at 3.03 eV; (−2/−4) at 3.82 eV. Not all of that study's levels are settled.", "At a charge of −4, its 4 nearest O (at first 1.61 to 1.67 Å away) move by 0.1 to 0.5 Å outwards. At a charge of −2, one Y atom nearby moves 1.1 Å towards the site, and then has 7 O at 2.23 to 2.64 Å, and two O have formed a bond of 1.48 Å. At a charge of 0, one O atom nearby moves 1.8 Å, into the empty site, and then has 2 O at 1.46 Å. At a charge of +1, with one unpaired electron and 97% of the atoms' spin on three O, one O atom nearby moves 1.8 Å, into the empty site, and then has 2 O at 1.37 Å. At a charge of +2, one O atom nearby moves 1.7 Å, into the empty site, and then has 2 O at 1.44 to 1.55 Å, while one other O atom moves 1.4 Å, and 4 atoms have between them formed 3 O–O bonds of 1.38 to 1.55 Å.", "At a charge of +1, HSE06 leaves a force of 1.6 eV/Å, net of any in the perfect cell, on an atom, so that state might gain up to some tenths of an eV by relaxing.", "HSE06 often makes so wide a gap too narrow, by a few tenths of an eV or, in the widest, by over 2 eV, so levels may lie further from one edge or both than is given, and one just inside the true gap may be missed.", "The remaining notes are on the crystal's structure and ground state.", "The crystal lies 6 meV per atom above another structure of this formula, a measured one (COD 2013549) in space group C2/m."]}, "run_times": {"this_property": ["Our DFT code, r²SCAN single point (22 atoms, 36 k-points): 6 s on 4 vCPUs (AMD EPYC 9R45).", "Our DFT code, HSE06 single point with band energies (22 atoms, 24 k-points, bands at 1 k-point): 43 s on 16 vCPUs (AMD EPYC).", "Our DFT code, r²SCAN single point with band energies (22 atoms, 72 k-points, bands at 4 k-points): 31 s on 4 vCPUs (Intel Xeon Platinum 8259CL).", "Our DFT code, r²SCAN DFPT Γ-point phonons, permittivity and Born charges with their ground state (22 atoms, 36 k-points, further k-points of its own for the field's response): 3.3 min on 4 vCPUs (Intel Xeon Platinum 8259CL).", "pydefect, finite-size charge corrections, 73 runs: 1 to 3 s each on 4 vCPUs, summing to 3.0 min.", "Its runs, timed or not, include those on the perfect crystal, and the semilocal search for the defect's structures."]}}